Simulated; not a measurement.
{"step": "Rh(CH3CH(CH2)CH3)F5* → Rh(CH3C(CH2)CH3)F5* + H*", "abbreviations": {"CH3CH(CH2)CH3": "isobutyl, C4H9"}, "face": "RhAl(110)", "about": "Part of a network of reactions for the thermal atomic layer deposition of RhAl on itself. The slab was cut from the crystal at rev-vdW-DF2's lattice (a = 2.990 Å), and is 6.4 Å thick, with its lowest 50% of atoms held and Al and Rh outermost. In rev-vdW-DF2 it had the lowest surface energy of 8 endings of 5 low-index faces that aren't polar, each in its smallest cell, at chemical potentials midway between those of the film's equilibria with its two neighbouring solids. In rev-vdW-DF2's tests of this slab with Cl, CO and an adatom, a finer k-mesh than the energies' moved an energy of adsorption by up to 0.04 eV (2.3%), a wider cell (where the site was the same) by 0.009 eV (0.5%), and more held layers by 0.06 eV (3.7%), where the percentages are of those energies' mean size.", "method": "Plane-wave PAW DFT in our DFT code. rev-vdW-DF2 made the structures and vibrations, from starts that learned potentials proposed, and r²SCAN+rVV10, optB88-vdW and RPBE are single points on those structures. optB88-vdW is close kin to rev-vdW-DF2, so their agreement shows little, and RPBE has no dispersion, so it binds large fragments too weakly. A star marks what is adsorbed. Each fragment is alone in its cell on a clean face, where a film that grows is crowded and rough. Energies are electronic, with no zero-point energy unless they say so. The slab is Al56Rh56, with its lowest 56 atoms held, in a cell of 1.77 nm² by 25 Å, with a dipole correction. Its k-mesh is 2×2 shifted for structures and 2×2 shifted for energies, which are extrapolated from a Gaussian smearing of 0.2 eV. Each energy had a search for lower electronic states. rev-vdW-DF2's also tested for a magnet, and the other methods have spin only where it found one. Wavenumbers are with the slab held still, so by the reduced mass the stretch of a bond to one of its atoms is too low, by up to about half where that atom is much the lighter. Reactants and products are each at their lowest found, and apart, from runs that aren't among those timed here. Atoms count as bonded within 1.22 times the sum of their covalent radii plus 0.1 Å, and hollows of different stacking aren't told apart.", "search": "The learned potential PET-MAD began 18 scans and 40 guesses with the bonds half made, and refined the lowest, which it also tried at 24 other places. Another learned potential climbed from 32 copies of the lowest tops. DFT tried 3 of the lowest paths, and a lower one may exist. Moves between sites and conformers are taken to be faster than the step. One calculator jumped between all these structures, which is the likely cause of any warning on its trajectory's energy.", "known_errors": ["Against 15 barriers of small molecules on Ru, Rh, Ir and NiAl, derived from measurements (three are those of functionals that match molecular beams, one of them RPBE), the mean absolute error was 0.41 eV (46% of the mean size) in rev-vdW-DF2, 0.50 (55%) in r²SCAN+rVV10, 0.35 (39%) in optB88-vdW and 0.16 (18%) in RPBE. On average rev-vdW-DF2 put the 7 from the gas 0.56 eV (77%) too low, the 5 splittings on the surface 0.29 eV (31%) too low and the 3 recombinations 0.28 eV (22%) too high. In rev-vdW-DF2, 29 differences between them of over 0.2 eV (0.87 on average) were 58% off, and 86% had the right sign. So rev-vdW-DF2 missed our pass mark (0.2 eV and 25%, with differences under 50% off and 85% right in sign). RPBE met it. Trends between faces are barely tested. No measured case had a halogen, a precursor or a large ligand, or was on Mo or a silicide.", "In all 26 whole reactions that were checked against tabulated enthalpies (of metal halides, carbonyls and RuO₄), all four methods put the way from the gaseous precursor to the film too far uphill, by a mean 1.6 to 1.9 eV a molecule (47% to 57% of the mean size). Their spread doesn't show this error, and how it's shared among the steps is unknown.", "A random 162 steps were searched again on PET-MAD alone, about three times as hard and from another seed. In rev-vdW-DF2 its top was over 0.1 eV lower (about 14% of a typical barrier) in 24, and that much higher in 11. Only 10 of the lower ones were converged saddles that lead to the products, and those were at most 0.5 eV lower.", "As a test of the program alone, VASP made r²SCAN+rVV10 single points on the same structures for 1099 steps of smaller fragments without spin. Its barriers differed from our DFT code's by a mean 0.004 eV (0.6% of their mean size), and by at most 0.03."], "outcome": "On the lowest proposed path DFT couldn't converge this step's saddle, so the barrier is only an estimate, which may be too high or too low. The top is no stationary point: DFT relaxed it with its reacting coordinates held where PET-MAD's path was highest, and with springs on any other bond within the adsorbate that was about to part. ", "in_rev-vdW-DF2": {"apart": {"Rh(CH3C(CH2)CH3)F5*": "F to 1 Al (×3)", "H*": "H to 1 Al and 2 Rh"}, "at_the_top": {"bonds_to_the_slab_Å": {"Rh1–Rh(s)": [2.97], "H6–Rh(s)": [1.71], "F15–Al(s)": [1.77], "F16–Al(s)": [1.76], "F19–Al(s)": [1.79]}, "own_bonds_Å": {"Rh1–C2": 2.03, "C2–C5": 1.47, "C5–C7": 1.49, "C5–C11": 1.5, "Rh1–F15": 2.23, "Rh1–F16": 2.27, "Rh1–F17": 1.89, "Rh1–F18": 1.89, "Rh1–F19": 2.27}, "bader_charge_e": -2.2, "bader_charges_e": {"Rh1": 1.26, "C2": -0.11, "C5": 0.01, "C7": 0.02, "C11": 0.02, "F15": -0.83, "F16": -0.84, "F17": -0.53, "F18": -0.54, "F19": -0.82}, "work_function_eV": {"clean": 5.02, "with_it": 5.32}, "d_band_centre_of_the_bonded_atoms_when_clean_eV": -1.62, "largest_move_of_a_slab_atom_Å": 0.28, "wavenumbers_cm-1": "202i 44 54 60 87 107 122 134 136 137 152 177 193 199 206 212 221 235 253 259 279 309 423 438 459 490 516 537 580 592 617 631 776 858 885 957 974 991 1090 1224 1266 1295 1319 1327 1343 1385 1409 1411 1437 2835 2883 2889 2894 2941 3001 3024 3076"}}, "notes": ["Rh(CH3CH(CH2)CH3)F5* has no energy, as it relaxed to Rh(CH3CH(CH2)CH3)F3* + 2 F*.", "Whatever has over nine atoms other than H is in a wider cell than the rest. Each energy is taken against its own cell's clean slab."], "run_times": ["a search for a fragment's poses with the learned potential PET-MAD (131 atoms): 1,207 s on 16 vCPUs (AMD EPYC).", "a search for a step's saddles with the learned potential PET-MAD (131 atoms): 2,191 s on 16 vCPUs (AMD EPYC).", "rev-vdW-DF2 search for a saddle and its ends in our DFT code, with the learned potential PET-MAD choosing the steps (131 atoms): 4,873 s on 16 vCPUs (AMD EPYC).", "rev-vdW-DF2 relaxation of a slab in our DFT code (112 atoms): 67 s on 16 vCPUs (AMD EPYC).", "rev-vdW-DF2 single point on a slab in our DFT code, with a search for lower electronic states, 3 runs (112 to 131 atoms): 44 to 996 s each on 16 vCPUs (AMD EPYC, Intel Xeon).", "r²SCAN+rVV10 single point on a slab in our DFT code, with a search for lower electronic states, 2 runs (112 to 131 atoms): 207 to 431 s each on 16 vCPUs (AMD EPYC, Intel Xeon).", "optB88-vdW single point on a slab in our DFT code, with a search for lower electronic states, 2 runs (112 to 131 atoms): 58 to 72 s each on 16 vCPUs (AMD EPYC).", "RPBE single point on a slab in our DFT code, with a search for lower electronic states, 2 runs (112 to 131 atoms): 45 to 63 s each on 16 vCPUs (AMD EPYC, Intel Xeon).", "searches for saddles and their ends with a learned potential, and not DFT (131 atoms): 34 s on one shared H100.", "rev-vdW-DF2 force constants of an adsorbate by finite differences in our DFT code, 4 runs (131 atoms): 657 to 930 s each on 16 vCPUs (AMD EPYC)."]}